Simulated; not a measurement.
{"formula": "Ru2TiSn", "space_group": "Fm-3m", "property": "vacancy", "of": {"defect": "Ti vacancy", "charge": 0}, "method": {"name": "r²SCAN supercell, relaxed in a fixed cell", "program": "dft", "known_error": "In 25 pure metals the vacancy's energy was 0.3 eV from the measured one on average and up to 1.1 eV off, and five vacancies other than O's in compounds with a gap were 0.2 to 1.1 eV too low; no alloy or metallic compound was checked, and of magnetic compounds only two oxides, whose O vacancies were 0.3 and 0.9 eV too high."}, "notes": ["Only the neutral defect was calculated, though in a crystal with a gap a charged one may cost less.", "The values leave out spin–orbit coupling.", "The remaining notes are on the crystal's structure and ground state.", "In an intermetallic compound, boride, carbide or silicide of a transition metal, the gap in r²SCAN can be too wide as well as too narrow."], "values": {"formation_energy_with_its_atom_put_in_its_element_eV": null, "element_as": null, "change_of_net_moment_muB": null}, "structure": {"cell": {"a": 6.252}, "sites": [["Ru", "8c", 0.25, 0.25, 0.25], ["Ti", "4a", 0, 0, 0], ["Sn", "4b", 0.5, 0.5, 0.5]], "relaxed_in": "r²SCAN", "starting_structure": "a calculated one from the Materials Cloud three-dimensional crystals database, as copied in the data set Massive Atomic Diversity"}, "ground_state": {"method": "r²SCAN", "program": "dft", "energy_above_hull_meV_per_atom": 0, "magnetic_order": "none"}, "notes_on_the_results": {"notes": ["Its energy isn't settled. The electrons or holes that it frees crowd the bands of so small a supercell, which can make its energy far too high. In a supercell of 64 atoms that repeats every 10.8 Å, the calculation gave 2.26 eV for the vacancy, against ω-Ti (space group P6/mmm, lower in r²SCAN than its usual form). That is after 2.42 eV was taken off, by an estimate, for electrons or holes that crowd the bands. A lone vacancy's energy in this crystal may be very different, so nothing here counts as a value. A learned potential (PET-OMat) gave DFT its first guess."]}, "run_times": {"this_property": ["The learned potential PET-OMat, relaxations of a supercell with a vacancy (63 atoms, 1 defect position): 27 s on 16 vCPUs (AMD EPYC).", "r²SCAN relaxation in a fixed cell, 4 runs (3×3×3 k-mesh): from 17 s (64 atoms, 4 steps) to 1.8 min (63 atoms, spin-polarised, 5 steps) on 16 vCPUs (AMD EPYC), summing to 3.3 min.", "r²SCAN single point, 5 runs (63 atoms): from 11 s (3×3×3 k-mesh) to 71 s (3×3×3 k-mesh, spin-polarised) on 16 vCPUs (AMD EPYC), summing to 2.5 min.", "r²SCAN single point, 2 runs (4 atoms): 5 s (432 k-points) and 6 s (1,024 k-points) on 4 vCPUs (AMD EPYC).", "Together these used 1.7 vCPU-hours.", "Its runs, timed or not, include those on the perfect crystal, but not any shared ones behind its element's energy."]}}